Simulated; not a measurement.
{"formula": "BaNi3Au2", "space_group": "P6/mmm", "property": "Mössbauer parameters", "of": {"nucleus": "197Au"}, "method": {"name": "r²SCAN", "program": "dft", "known_error": "Those of linear gold(I) were 11 to 38% too small, and those of square-planar gold(III) up to 1.9 mm/s off, most of all where the measured one is near zero. These runs use the DFT code's usual PAW data, as the ground state did."}, "notes": ["The hyperfine field rests on the calculated magnetic order, leaves out its orbital and dipolar parts, which can be as large, and isn't given as a value. It has hardly been tested at this nucleus, and may be several times off.", "Spin–orbit coupling is left out, which can move the gradients at and beside Au. In our tests it moved some heavy elements' by next to nothing, and Bi's in Bi₂Se₃ by over half.", "The gradients are those of the magnetic state, whose order, uneven filling of the orbitals or slight distortion can give a site a gradient or an asymmetry that the structure's symmetry forbids.", "The line was fitted to shifts from −1.47 to +2.45 mm/s, so one outside that range may be further off.", "The remaining notes are on the crystal's structure and ground state.", "r²SCAN can give a metal moments that are too large, or that the real one lacks, and can choose the wrong order."], "caution": "The crystal's structure or ground state is in some doubt; see the notes after the results.", "structure": {"cell": {"a": 5.49, "c": 4.133}, "sites": [["Ba", "1a", 0, 0, 0], ["Ni", "3g", 0.5, 0, 0.5], ["Au", "2c", "1/3", "2/3", 0]], "relaxed_in": "r²SCAN", "starting_structure": "a guess, made by putting other elements into a known structure and scaling its cell"}, "values": {"sites": {"Au": {"isomer_shift_mm_per_s": null, "quadrupole_splitting_mm_per_s": -3.96, "Vzz_1e21_V_per_m2": -37.4, "asymmetry": 0, "Vzz_axis": "along c", "contact_hyperfine_field_T": null}}}, "ground_state": {"method": "r²SCAN", "program": "dft", "energy_above_hull_meV_per_atom": 288, "magnetic_order": "ferromagnetic", "kind_of_order_is_decided_in_this_method": false}, "notes_on_the_results": {"notes": ["The parameters are for atoms at rest. Velocities are for the γ ray of 77.3 keV. The splitting has the sign of eQVzz, for the ground level's tabulated quadrupole moment Q of +547 mb (Stone, IAEA, INDC(NDS)-0833, 2021).", "At Au the isomer shift comes out as +5.16 mm/s.", "At Au the calculation gives a contact hyperfine field of −45.3 T, counted as positive along the crystal's net spin moment.", "By Löwdin's projections in the DFT code, Au's d orbitals hold 9.65 electrons, and dxy + dx²−y² − (dxz + dyz)/2 − dz² is +0.05, with z along the axis of Vzz. These counts move charge from anions to cations, so they compare only between sites with like neighbours, and to about 0.03 electron. A positive imbalance makes Vzz more positive, but uneven p orbitals, which aren't counted, often outweigh it.", "The isomer shift is against a source in Pt, from the density at the nucleus by a straight line that is fitted to the measured shifts of 12 sites. It misses those by nearly a fifth of their range, so the shift isn't given as a value.", "The remaining notes are on the crystal's structure and ground state.", "The magnetic order is undecided, since the lowest states are too close to rank with confidence."]}, "run_times": {"this_property": ["r²SCAN single point with electric field gradients (6 atoms, 4,500 k-points, spin-polarised): 2.0 min on 4 vCPUs (Intel Xeon).", "r²SCAN single point with electric field gradients on a coarser k-mesh as a check (6 atoms, 2,304 k-points, spin-polarised): 2.0 min on 4 vCPUs (Intel Xeon).", "r²SCAN single point (6 atoms, 1,200 k-points, spin-polarised): 71 s on 4 vCPUs (AMD EPYC).", "Together these used 21 vCPU-minutes."]}}